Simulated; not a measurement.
{"formula": "RbTlNiCl6", "space_group": "P312", "property": "band gap", "method": {"name": "HSE06, without phonons or spin–orbit coupling, but for the values that name the coupling", "program": "dft", "known_error": "In our tests on 44 magnetic insulators of 3d metals, HSE06 missed the measured gap, mostly an edge of absorption, by 0.7 eV on average, and was usually too wide."}, "notes": ["The least direct gap is taken within one spin.", "HSE06's band edges were sought on its k-mesh, at points where the ground state's bands lie at or near their edges, and where its own levels pointed to a narrower gap. So a place that symmetry doesn't fix is usually taken from those bands, and is only rough.", "Excitations within a partly filled d shell can absorb light far below this gap.", "That is with the moments along c, and is only an estimate, since a magnet's band edges may be other states in the two methods.", "Coordinates of k are in the reciprocal axes of the conventional cell.", "The remaining notes are on the crystal's structure and ground state.", "r²SCAN+U+rVV10 can choose the wrong magnetic order, or give one to a crystal that really has none."], "caution": "The crystal's structure or ground state is in some doubt; see the notes after the results.", "structure": {"cell": {"a": 6.475, "c": 7.246}, "sites": [["Rb", "1a", 0, 0, 0], ["Tl", "1d", "1/3", "2/3", 0.5], ["Ni", "1f", "2/3", "1/3", 0.5], ["Cl", "6l", 0.3767, 0.0218, 0.3031]], "relaxed_in": "r²SCAN+U+rVV10 (U = 2.4 eV on Ni)", "starting_structure": "a calculated one from the Alexandria database"}, "values": {"band_gap_eV": 3.49, "gap_type": "indirect, but nearly direct", "valence_top_at": "near k = (0, 0, 0.28)", "conduction_bottom_at": "Γ", "least_direct_gap_eV": 3.52, "least_direct_gap_at": "Γ", "band_gap_with_spin_orbit_eV": 3.49, "sizes_of_the_largest_moments_within_atomic_spheres_μB": {"Ni": 1.7}}, "ground_state": {"method": "r²SCAN+U+rVV10", "program": "dft", "energy_above_hull_meV_per_atom": 27, "band_gap_eV": 2.68, "band_gap_with_spin_orbit_eV": 2.68, "magnetic_order": "ferromagnetic", "kind_of_order_is_decided_in_this_method": false}, "notes_on_the_results": {"notes": ["At their nearest, the two edges' k-points lie 0.24 Å⁻¹ apart.", "Both edges belong to the majority spin.", "Spin–orbit coupling doesn't change the gap in r²SCAN+U+rVV10 on this structure, and so is taken not to change HSE06's.", "The remaining notes are on the crystal's structure and ground state.", "The magnetic order is undecided, since the lowest states are too close to rank with confidence.", "The gap depends on the order: in r²SCAN+U+rVV10 and on the same k-points, another state, with opposed spins and no net moment, has a gap that is 0.06 eV wider."]}, "run_times": {"this_property": ["HSE06 single point with band energies (9 atoms, 48 k-points, bands at 6 k-points, spin-polarised): 61 s on 16 vCPUs (Intel Xeon)."]}}